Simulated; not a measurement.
{"step": "CHCC(O)CHCHCC* → CHCCCHCHCC* + O*", "face": "Rh(100)", "about": "Part of a network of reactions for the thermal atomic layer deposition of Rh on itself. The slab was cut from the crystal at rev-vdW-DF2's lattice (a = 3.811 Å), and is 7.6 Å thick, with its lowest 60% of atoms held. In rev-vdW-DF2 its surface energy is 14% above that of the lowest face that was tried, (111). In rev-vdW-DF2's tests of this slab with Cl, CO and an adatom, a finer k-mesh than the energies' moved an energy of adsorption by up to 0.01 eV (0.6%), a wider cell (where the site was the same) by 0.007 eV (0.4%), and more held layers by 0.02 eV (1.1%), where the percentages are of those energies' mean size.", "method": "Plane-wave PAW DFT in our DFT code. rev-vdW-DF2 made the structures and vibrations, from starts that learned potentials proposed, and r²SCAN+rVV10, optB88-vdW and RPBE are single points on those structures. optB88-vdW is close kin to rev-vdW-DF2, so their agreement shows little, and RPBE has no dispersion, so it binds large fragments too weakly. A star marks what is adsorbed. Each fragment is alone in its cell on a clean face, where a film that grows is crowded and rough. Energies are electronic, with no zero-point energy unless they say so. The slab is Rh80, with its lowest 48 atoms held, in a cell of 1.16 nm² by 25 Å, with a dipole correction. Its k-mesh is 2×2 shifted for structures and 3×3 for energies, which are extrapolated from a Gaussian smearing of 0.2 eV. Each energy had a search for lower electronic states. rev-vdW-DF2's also tested for a magnet, and the other methods have spin only where it found one. Wavenumbers are with the slab held still, so by the reduced mass the stretch of a bond to one of its atoms is too low, by up to about half where that atom is much the lighter. Reactants and products are each at their lowest found, and apart, from runs that aren't among those timed here. Atoms count as bonded within 1.22 times the sum of their covalent radii plus 0.1 Å, and hollows of different stacking aren't told apart.", "search": "The learned potential PET-MAD began 18 scans and 40 guesses with the bonds half made, and refined the lowest, which it also tried at 24 other places. Another learned potential climbed from 32 copies of the lowest tops. DFT tried 1 of the lowest paths, and a lower one may exist. Moves between sites and conformers are taken to be faster than the step. One calculator jumped between all these structures, which is the likely cause of any warning on its trajectory's energy.", "known_errors": ["Against 15 barriers of small molecules on Ru, Rh, Ir and NiAl, derived from measurements (three are those of functionals that match molecular beams, one of them RPBE), the mean absolute error was 0.41 eV (46% of the mean size) in rev-vdW-DF2, 0.50 (55%) in r²SCAN+rVV10, 0.35 (39%) in optB88-vdW and 0.16 (18%) in RPBE. On average rev-vdW-DF2 put the 7 from the gas 0.56 eV (77%) too low, the 5 splittings on the surface 0.29 eV (31%) too low and the 3 recombinations 0.28 eV (22%) too high. In rev-vdW-DF2, 29 differences between them of over 0.2 eV (0.87 on average) were 58% off, and 86% had the right sign. So rev-vdW-DF2 missed our pass mark (0.2 eV and 25%, with differences under 50% off and 85% right in sign). RPBE met it. Trends between faces are barely tested. No measured case had a halogen, a precursor or a large ligand, or was on Mo or a silicide.", "A random 162 steps were searched again on PET-MAD alone, about three times as hard and from another seed. In rev-vdW-DF2 its top was over 0.1 eV lower (about 14% of a typical barrier) in 24, and that much higher in 11. Only 10 of the lower ones were converged saddles that lead to the products, and those were at most 0.5 eV lower.", "As a test of the program alone, VASP made r²SCAN+rVV10 single points on the same structures for 1099 steps of smaller fragments without spin. Its barriers differed from our DFT code's by a mean 0.004 eV (0.6% of their mean size), and by at most 0.03."], "outcome": "The top is a saddle that was converged on DFT's forces, with a negative curvature along its mode. DFT relaxations from its two sides gave the structures before and after it. Those could stop at 0.05 eV/Å, so either may be a shelf and no true minimum.", "top_above_the_reactants_eV": {"rev-vdW-DF2": 1.2, "r²SCAN+rVV10": 1.29, "optB88-vdW": 1.18, "RPBE": 1.34, "range": "0.16 eV, 13% of their mean size (0.11 eV without RPBE)"}, "reaction_energy_eV": {"rev-vdW-DF2": -0.19, "r²SCAN+rVV10": -0.38, "optB88-vdW": -0.12, "RPBE": 0.14, "range": "0.52 eV, 251% of their mean size (0.26 eV without RPBE)", "signs": "differ, but only by RPBE's"}, "rates": {"about": "By transition-state theory, at kT/h over the highest in free energy of the top and the two sides, with no tunnelling, diffusion or count of equivalent paths. Where two fragments meet, a constant is per site, and is to be multiplied by both coverages. The adsorbate's atoms vibrate harmonically on a rigid slab, with imaginary modes and those under 50 cm⁻¹ raised to that, which understates the entropy of what is loosely bound.", "°C": [200, 300, 400], "forward": {"rev-vdW-DF2_zero_point_change_to_the_top_eV": -0.08, "rev-vdW-DF2_prefactor_over_the_top_at_300_°C_per_s": "5.5e+12", "log10_rate_constant_per_s": {"rev-vdW-DF2": [0.7, 2.9, 4.4], "r²SCAN+rVV10": [-0.2, 2.1, 3.7], "optB88-vdW": [1.0, 3.1, 4.6], "RPBE": [-0.8, 1.7, 3.4], "range": [1.8, 1.4, 1.2], "range_without_RPBE": [1.2, 1.0, 0.9]}}, "backward": {"rev-vdW-DF2_zero_point_change_to_the_top_eV": -0.02, "rev-vdW-DF2_prefactor_over_the_top_at_300_°C_per_s": "3.6e+12", "log10_rate_constant_per_s": {"rev-vdW-DF2": [-2.1, 0.5, 2.3], "r²SCAN+rVV10": [-5.1, -2.0, 0.2], "optB88-vdW": [-1.1, 1.3, 3.0], "RPBE": [0.0, 2.2, 3.7], "range": [5.1, 4.2, 3.5], "range_without_RPBE": [4.0, 3.3, 2.8]}}}, "in_rev-vdW-DF2": {"apart": {"CHCC(O)CHCHCC*": "C to 4 Rh; C to 2 Rh (×3); C to 1 Rh (×3)", "CHCCCHCHCC*": "C to 4 Rh; C to 2 Rh (×4); C to 1 Rh (×2)", "O*": "O to 4 Rh"}, "along_the_path": {"before": {"eV_against_the_top_on_the_structures_mesh": -0.9, "parting_C7–O8_Å": 1.37, "bonded": "C to 4 Rh; C to 2 Rh (×3); C to 1 Rh; O to 2 Rh"}, "top": {"eV_against_the_top_on_the_structures_mesh": 0.0, "parting_C7–O8_Å": 2.04, "bonded": "C to 4 Rh; C to 2 Rh (×3); C to 1 Rh; O to 2 Rh"}, "after": {"eV_against_the_top_on_the_structures_mesh": -0.73, "parting_C7–O8_Å": 4.16, "bonded": "C to 4 Rh; C to 2 Rh (×3); C to 1 Rh; O to 3 Rh"}}, "at_the_top": {"bonds_to_the_slab_Å": {"C1–Rh(s)": [2.01, 2.09, 2.23, 2.3], "C2–Rh(s)": [2.06, 2.13], "C7–Rh(s)": [2.0], "O8–Rh(s)": [1.92, 2.03], "C9–Rh(s)": [2.05, 2.09], "C10–Rh(s)": [2.07, 2.1]}, "own_bonds_Å": {"C1–C2": 1.38, "C2–C3": 1.43, "C3–C5": 1.38, "C5–C7": 1.43, "C7–C9": 1.4, "C9–C10": 1.43}, "bader_charge_e": -1.38, "bader_charges_e": {"C1": -0.32, "C2": -0.23, "C3": 0.06, "C5": 0.06, "C7": -0.04, "O8": -0.71, "C9": -0.19, "C10": -0.19}, "work_function_eV": {"clean": 5.37, "with_it": 4.79}, "d_band_centre_of_the_bonded_atoms_when_clean_eV": -1.69, "largest_move_of_a_slab_atom_Å": 0.11, "wavenumbers_cm-1": "361i 141 176 228 274 318 328 342 361 374 405 413 450 459 492 537 589 657 687 712 784 881 907 1024 1087 1157 1312 1388 1435 1471 2957 3040 3057", "structure_Å": "C1 0.00 0.00 1.08; C2 -0.13 -1.25 1.66; C3 -0.33 -2.02 2.85; H4 0.20 -1.70 3.75; C5 -1.17 -3.11 2.94; H6 -1.27 -3.60 3.91; C7 -1.96 -3.64 1.88; O8 -2.89 -1.86 1.46; C9 -2.76 -4.72 1.48; C10 -2.80 -6.15 1.53; H11 -2.80 -6.68 2.50; Rh(s) -1.43 -1.51 0.09; Rh(s) -1.39 1.19 0.08; Rh(s) 1.27 -1.55 0.10; Rh(s) 1.29 1.19 0.09; Rh(s) -1.34 -4.16 0.05; Rh(s) -4.18 -1.53 0.08; Rh(s) -4.17 -4.25 0.07; Rh(s) -4.09 -6.90 0.10; Rh(s) -1.46 -6.88 0.10"}}, "run_times": ["a search for a fragment's poses with the learned potential PET-MAD (91 atoms): 1,180 s on 16 vCPUs (Intel Xeon).", "a search for a step's saddles with the learned potential PET-MAD (91 atoms): 1,116 s on 16 vCPUs (Intel Xeon).", "rev-vdW-DF2 search for a saddle and its ends in our DFT code, with the learned potential PET-MAD choosing the steps (91 atoms): 672 s on 16 vCPUs (Intel Xeon).", "rev-vdW-DF2 relaxation of a slab in our DFT code (80 atoms): 67 s on 16 vCPUs (Intel Xeon).", "rev-vdW-DF2 single point on a slab in our DFT code, with a search for lower electronic states, 3 runs (80 to 91 atoms): 36 to 665 s each on 16 vCPUs (AMD EPYC, Intel Xeon).", "r²SCAN+rVV10 single point on a slab in our DFT code, with a search for lower electronic states, 2 runs (80 to 91 atoms): 157 to 723 s each on 16 vCPUs (AMD EPYC, Intel Xeon).", "optB88-vdW single point on a slab in our DFT code, with a search for lower electronic states, 2 runs (80 to 91 atoms): 129 to 228 s each on 16 vCPUs (Intel Xeon).", "RPBE single point on a slab in our DFT code, with a search for lower electronic states, 2 runs (80 to 91 atoms): 118 to 153 s each on 16 vCPUs (Intel Xeon).", "searches for saddles and their ends with a learned potential, and not DFT (91 atoms): 21 s on one shared H100.", "rev-vdW-DF2 force constants of an adsorbate by finite differences in our DFT code, 2 runs (91 atoms): 814 to 1,060 s each on 16 vCPUs (AMD EPYC)."]}